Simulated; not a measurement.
{"formula": "Cs3KSb2O5", "space_group": "Cm", "property": "spin–orbit splittings at the band edges", "method": {"name": "r²SCAN with spin–orbit coupling", "program": "dft", "known_error": "In our tests on 11 semiconductors with no atom heavier than tellurium, r²SCAN's split-off energies were typically 5% under the measured ones (in Carrier and Wei, arXiv:cond-mat/0403409), while its gaps are usually too narrow, and its spin splittings have had only one test against measurement (Sakano et al., arXiv:1205.3005)."}, "notes": ["The bands, and so the gap, were made self-consistent with spin–orbit coupling, with no atom moved.", "The remaining notes are on the crystal's structure and ground state.", "The gap in r²SCAN+rVV10 is typically 20 to 30% too narrow, by our tests."], "values": {"r²SCAN_gap_without_the_coupling_eV": 2.79, "r²SCAN_gap_with_the_coupling_eV": 2.78, "valence_top_at": "Γ", "conduction_bottom_at": "Γ", "valence_spin_splitting_meV": 0, "valence_spin_splitting_coefficient_α_eV_Å": "under 0.05", "conduction_spin_splitting_meV": 0, "conduction_spin_splitting_coefficient_α_eV_Å": "under 0.05"}, "structure": {"cell": {"a": 10.647, "b": 6.636, "c": 7.881, "beta": 96.17}, "sites": [["Cs", "2a", 0, 0, 0], ["Cs", "2a", 0.3321, 0, 0.3426], ["Cs", "2a", 0.6637, 0, 0.6616], ["K", "2a", 0.9963, 0, 0.5003], ["Sb", "2a", 0.3536, 0, 0.8258], ["Sb", "2a", 0.6483, 0, 0.1843], ["O", "2a", 0.512, 0, 0.9888], ["O", "4b", 0.0923, 0.2767, 0.3092], ["O", "4b", 0.3964, 0.2228, 0.69]], "relaxed_in": "r²SCAN+rVV10", "starting_structure": "a calculated one from the Open Quantum Materials Database"}, "ground_state": {"method": "r²SCAN+rVV10", "program": "dft", "energy_above_hull_meV_per_atom": 19, "magnetic_order": "none"}, "notes_on_the_results": {"notes": ["Without the coupling, neither edge is a threefold level that lies clear of the other bands, so no split-off energy is given.", "Spins at the valence edge: the band's two branches lie within 1 meV of each other. Near Γ they have no splitting that is linear in k, or one with a coefficient under 0.05 eV Å. The fit gives about 0.008, which is too small to be resolved here.", "Spins at the conduction edge: the band's two branches lie within 1 meV of each other. Near Γ they have no splitting that is linear in k, or one with a coefficient under 0.05 eV Å. The fit gives about 0.013, which is too small to be resolved here."]}, "run_times": {"this_property": ["r²SCAN single point, 2 runs (11 atoms): 15 s (144 k-points) and 17 s (36 k-points) on 4 vCPUs.", "r²SCAN single point with band energies (11 atoms, 36 k-points, bands at 77 k-points): 9 s on 16 vCPUs (Intel Xeon).", "r²SCAN single point with band energies (11 atoms, 36 k-points, bands at 11 k-points): 8 s on 4 vCPUs (AMD EPYC).", "r²SCAN+SOC single point with band energies (11 atoms, 36 k-points, with a search for the band edges over many further k-points): 49 s on 16 vCPUs (Intel Xeon).", "Together these used 18 vCPU-minutes."]}}